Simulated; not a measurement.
{"series": "Interstitials in monolayer WS₂ under 2% biaxial compression", "what_changes": "what is put in", "about": "These values are gathered from the members' own records, and the series may have further members that aren't given here. A pair of members is compared in the methods that have both. The methods disagree on it if two put it in opposite orders, each by more than any stated margin, and it's otherwise too close to tell if one is within that margin. Signs are counted likewise. A percentage is null where the mean size is within the margin. Agreement between methods doesn't show that they're right.", "quantities": [{"quantity": "the neutral defect's formation energy, with every element from its own phase, in eV", "methods_and_checks": ["Plane-wave DFT, of single defects or pairs in free-standing monolayers, in cells of 72 to 252 sites at Γ, with no spin–orbit coupling. Each charge's lowest shape and spin was searched for, and charged cells are corrected to a lone defect. HSE06, r²SCAN+rVV10 and rev-vdW-DF2 are relaxed on their own lattices. The screened hybrid, whose exact exchange follows the sheet's screening, is a single point on HSE06's structure. X_Y is X on a site of Y, v a vacancy, ad an adatom and i an interstitial. The levels missed their lab check, by about 15% of the gap against 12 that were measured on substrates, and ordered those no better than chance. HSE06's type of doping was right in 24 of 26 cases. No formation energy was checked against a measurement."], "members": [{"member": "H_i", "note": "At the charge 0 the same atoms were 0.2 eV lower as another defect, in HSE06, which isn't counted.", "HSE06": 2.22, "r²SCAN+rVV10": 2.08, "rev-vdW-DF2": 2.0}, {"member": "C_i", "note": "At the charge 0 the same atoms were 2.2 eV lower as another defect, in HSE06, which isn't counted.", "HSE06": 5.78, "r²SCAN+rVV10": 5.6, "rev-vdW-DF2": 5.3}, {"member": "S_i", "note": "At the charge 0 the same atoms were 7.0 eV lower as another defect, in HSE06, which isn't counted.", "HSE06": 8.28, "r²SCAN+rVV10": 8.05, "rev-vdW-DF2": 7.61}, {"member": "Ti_i", "note": "At the charge 0 the same atoms were 2.8 eV lower as another defect, in HSE06, which isn't counted.", "HSE06": 4.8, "r²SCAN+rVV10": 4.76, "rev-vdW-DF2": 4.69}, {"member": "W_i", "note": "At the charge 0 the same atoms were 2.3 eV lower as another defect, in HSE06, which isn't counted.", "HSE06": 6.53, "r²SCAN+rVV10": 6.42, "rev-vdW-DF2": 6.09}], "agreement": {"margin": 0.1, "all methods": {"on_each_member's_sign": {"agree": 5, "disagree": 0}, "on_each_pair's_order": {"agree": 10, "disagree": 0}}, "r²SCAN+rVV10 against HSE06": {"on_each_member's_sign": {"agree": 5, "disagree": 0}, "on_each_pair's_order": {"agree": 10, "disagree": 0}, "mean_difference": -0.14, "mean_absolute_difference_as_percent_of_the_mean_size": 2.5, "mean_absolute_difference_in_changes_between_members_as_percent_of_their_mean_size": 3.2}, "rev-vdW-DF2 against HSE06": {"on_each_member's_sign": {"agree": 5, "disagree": 0}, "on_each_pair's_order": {"agree": 10, "disagree": 0}, "mean_difference": -0.384, "mean_absolute_difference_as_percent_of_the_mean_size": 7.0, "mean_absolute_difference_in_changes_between_members_as_percent_of_their_mean_size": 10.0}}}, {"quantity": "the (+1/0) level, in eV above the middle of each method's own gap", "methods_and_checks": ["Plane-wave DFT, of single defects or pairs in free-standing monolayers, in cells of 72 to 252 sites at Γ, with no spin–orbit coupling. Each charge's lowest shape and spin was searched for, and charged cells are corrected to a lone defect. HSE06, r²SCAN+rVV10 and rev-vdW-DF2 are relaxed on their own lattices. The screened hybrid, whose exact exchange follows the sheet's screening, is a single point on HSE06's structure. X_Y is X on a site of Y, v a vacancy, ad an adatom and i an interstitial. The levels missed their lab check, by about 15% of the gap against 12 that were measured on substrates, and ordered those no better than chance. HSE06's type of doping was right in 24 of 26 cases. No formation energy was checked against a measurement."], "members": [{"member": "H_i", "note": "HSE06's gap is 2.55 eV. At the charge 0 the same atoms were 0.2 eV lower as another defect, in HSE06, which isn't counted.", "HSE06": 0.38, "screened hybrid": 0.37, "r²SCAN+rVV10": 0.34, "rev-vdW-DF2": 0.29}, {"member": "C_i", "note": "HSE06's gap is 2.55 eV. At the charge +1 the same atoms were 2.1 eV lower as another defect, in r²SCAN+rVV10's rough search, which isn't counted. At the charge 0 the same atoms were 2.2 eV lower as another defect, in HSE06, which isn't counted.", "HSE06": -1.03, "screened hybrid": -1.0, "r²SCAN+rVV10": -1.09, "rev-vdW-DF2": -1.15}, {"member": "S_i", "note": "HSE06's gap is 2.55 eV. At the charge +1 the same atoms were 4.0 eV lower as another defect, in r²SCAN+rVV10's rough search, which isn't counted. At the charge 0 the same atoms were 7.0 eV lower as another defect, in HSE06, which isn't counted.", "HSE06": -0.74, "screened hybrid": -0.65, "r²SCAN+rVV10": -0.65, "rev-vdW-DF2": -0.72}, {"member": "Ti_i", "note": "HSE06's gap is 2.55 eV. At the charge +1, r²SCAN+rVV10 has another shape or spin than HSE06, and rev-vdW-DF2 starts from that. At the charge +1 the same atoms were 2.9 eV lower as another defect, in HSE06, which isn't counted. At the charge 0 the same atoms were 2.8 eV lower as another defect, in HSE06, which isn't counted.", "HSE06": -1.09, "screened hybrid": -1.05, "r²SCAN+rVV10": -0.76, "rev-vdW-DF2": -0.67}, {"member": "W_i", "note": "HSE06's gap is 2.55 eV. At the charge 0 the same atoms were 2.3 eV lower as another defect, in HSE06, which isn't counted.", "HSE06": -1.02, "screened hybrid": -0.98, "r²SCAN+rVV10": -0.94, "rev-vdW-DF2": -0.89}], "agreement": {"margin": 0.1, "all methods": {"on_each_member's_sign": {"agree": 5, "disagree": 0}, "on_each_pair's_order": {"agree": 6, "disagree": 0, "too_close_to_tell": 4}}, "screened hybrid against HSE06": {"on_each_member's_sign": {"agree": 5, "disagree": 0}, "on_each_pair's_order": {"agree": 7, "disagree": 0, "too_close_to_tell": 3}, "mean_difference": 0.038, "mean_absolute_difference_as_percent_of_the_mean_size": 4.9, "mean_absolute_difference_in_changes_between_members_as_percent_of_their_mean_size": 6.5}, "r²SCAN+rVV10 against HSE06": {"on_each_member's_sign": {"agree": 5, "disagree": 0}, "on_each_pair's_order": {"agree": 7, "disagree": 0, "too_close_to_tell": 3}, "mean_difference": 0.08, "mean_absolute_difference_as_percent_of_the_mean_size": 14.1, "mean_absolute_difference_in_changes_between_members_as_percent_of_their_mean_size": 28.2}, "rev-vdW-DF2 against HSE06": {"on_each_member's_sign": {"agree": 5, "disagree": 0}, "on_each_pair's_order": {"agree": 6, "disagree": 0, "too_close_to_tell": 4}, "mean_difference": 0.072, "mean_absolute_difference_as_percent_of_the_mean_size": 18.3, "mean_absolute_difference_in_changes_between_members_as_percent_of_their_mean_size": 40.2}}}, {"quantity": "the (0/-1) level, in eV above the middle of each method's own gap", "methods_and_checks": ["Plane-wave DFT, of single defects or pairs in free-standing monolayers, in cells of 72 to 252 sites at Γ, with no spin–orbit coupling. Each charge's lowest shape and spin was searched for, and charged cells are corrected to a lone defect. HSE06, r²SCAN+rVV10 and rev-vdW-DF2 are relaxed on their own lattices. The screened hybrid, whose exact exchange follows the sheet's screening, is a single point on HSE06's structure. X_Y is X on a site of Y, v a vacancy, ad an adatom and i an interstitial. The levels missed their lab check, by about 15% of the gap against 12 that were measured on substrates, and ordered those no better than chance. HSE06's type of doping was right in 24 of 26 cases. No formation energy was checked against a measurement."], "members": [{"member": "H_i", "note": "HSE06's gap is 2.55 eV. At the charge -1, r²SCAN+rVV10 has another shape or spin than HSE06, and rev-vdW-DF2 starts from that. At the charge 0 the same atoms were 0.2 eV lower as another defect, in HSE06, which isn't counted.", "HSE06": 1.36, "screened hybrid": 1.34, "r²SCAN+rVV10": 1.22, "rev-vdW-DF2": 1.14}, {"member": "C_i", "note": "No such level was found in or near the gap."}, {"member": "S_i", "note": "HSE06's gap is 2.55 eV. At the charge -1, r²SCAN+rVV10 has another shape or spin than HSE06, and rev-vdW-DF2 starts from that. At the charge 0 the same atoms were 7.0 eV lower as another defect, in HSE06, which isn't counted. At the charge -1 the same atoms were 6.5 eV lower as another defect, in HSE06, which isn't counted.", "HSE06": 0.92, "screened hybrid": 0.81, "r²SCAN+rVV10": 0.83}, {"member": "Ti_i", "note": "HSE06's gap is 2.55 eV. At the charge 0 the same atoms were 2.8 eV lower as another defect, in HSE06, which isn't counted.", "HSE06": 0.5, "screened hybrid": 0.51, "r²SCAN+rVV10": 0.49, "rev-vdW-DF2": 0.43}, {"member": "W_i", "note": "HSE06's gap is 2.55 eV. At the charge 0 the same atoms were 2.3 eV lower as another defect, in HSE06, which isn't counted. At the charge -1 the same atoms were 5.9 eV lower as another defect, in r²SCAN+rVV10's rough search, which isn't counted.", "HSE06": 1.28, "screened hybrid": 1.28, "r²SCAN+rVV10": 1.25, "rev-vdW-DF2": 1.19}], "agreement": {"margin": 0.1, "all methods": {"on_each_member's_sign": {"agree": 4, "disagree": 0}, "on_each_pair's_order": {"agree": 5, "disagree": 0, "too_close_to_tell": 1}}, "screened hybrid against HSE06": {"on_each_member's_sign": {"agree": 4, "disagree": 0}, "on_each_pair's_order": {"agree": 5, "disagree": 0, "too_close_to_tell": 1}, "mean_difference": -0.03, "mean_absolute_difference_as_percent_of_the_mean_size": 3.4, "mean_absolute_difference_in_changes_between_members_as_percent_of_their_mean_size": 12.9}, "r²SCAN+rVV10 against HSE06": {"on_each_member's_sign": {"agree": 4, "disagree": 0}, "on_each_pair's_order": {"agree": 5, "disagree": 0, "too_close_to_tell": 1}, "mean_difference": -0.0675, "mean_absolute_difference_as_percent_of_the_mean_size": 6.7, "mean_absolute_difference_in_changes_between_members_as_percent_of_their_mean_size": 15.3}, "rev-vdW-DF2 against HSE06": {"on_each_member's_sign": {"agree": 3, "disagree": 0}, "on_each_pair's_order": {"agree": 2, "disagree": 0, "too_close_to_tell": 1}, "mean_difference": -0.127, "mean_absolute_difference_as_percent_of_the_mean_size": 12.1, "mean_absolute_difference_in_changes_between_members_as_percent_of_their_mean_size": 17.4}}}]}